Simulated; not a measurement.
{"formula": "Ni6Pd2Pt", "space_group": "P4_2/mnm", "property": "electric field gradients and quadrupole couplings", "method": {"name": "r²SCAN", "program": "our DFT code", "known_error": "These runs use our DFT code's usual PAW data, as the ground state did."}, "notes": ["The gradients are for atoms at rest. Vzz is the tensor's principal value of largest size. A coupling is the size of eQVzz/h, for the isotope's tabulated quadrupole moment Q (Stone, IAEA, INDC(NDS)-0833, 2021). A site's number counts its element's sites in the structure's order.", "Spin–orbit coupling is left out, which can move the gradients at and beside Pt. In our tests it moved some heavy elements' by next to nothing, and Bi's in Bi₂Se₃ by over half.", "We haven't compared a gradient at Pt with measurement, so the known error doesn't cover it.", "The gradients are those of the magnetic state, whose order, uneven filling of the orbitals or slight distortion can give a site a gradient or an asymmetry that the structure's symmetry forbids. Where it makes a site's atoms differ, the largest is given. An NQR line leaves out the hyperfine field of that order, which would split it.", "The remaining notes are on the crystal's structure and ground state.", "r²SCAN can give a metal moments that are too large, or that the real one lacks, and can choose the wrong order."], "caution": "Some of these results are doubtful; see the notes after them.", "structure": {"cell": {"a": 7.679, "c": 3.734}, "sites": [["Ni", "4f", 0.3347, 0.3347, 0], ["Ni", "8i", 0.0089, 0.3422, 0], ["Pd", "4g", 0.3218, 0.6782, 0], ["Pt", "2a", 0, 0, 0]], "relaxed_in": "r²SCAN", "starting_structure": "a calculated one from the Alexandria database"}, "values": {"sites": {"Ni1": {"Vzz_1e21_V_per_m2": 1.44, "asymmetry": 0.04, "isotope": "61Ni", "quadrupole_coupling_size_MHz": 5.66, "highest_NQR_line_MHz": 2.83}, "Ni2": {"Vzz_1e21_V_per_m2": -2.73, "asymmetry": 0.76, "isotope": "61Ni", "quadrupole_coupling_size_MHz": 10.7, "highest_NQR_line_MHz": 5.83}, "Pd": {"Vzz_1e21_V_per_m2": 1.33, "asymmetry": 0.47, "isotope": "105Pd", "quadrupole_coupling_size_MHz": 21.2, "highest_NQR_line_MHz": 6.12}, "Pt": {"Vzz_1e21_V_per_m2": 4.12, "asymmetry": 0.27, "Vzz_axis": "at right angles to c"}}}, "ground_state": {"method": "r²SCAN", "program": "our DFT code", "energy_above_hull_meV_per_atom": 45, "magnetic_order": "ferromagnetic"}, "notes_on_the_results": {"notes": ["By Löwdin's projections in our DFT code, Pt's d orbitals hold 9.10 electrons, and dxy + dx²−y² − (dxz + dyz)/2 − dz² is −0.02, with z along the axis of Vzz. These counts move charge from anions to cations, so they compare only between sites with like neighbours, and to about 0.03 electron. A positive imbalance makes Vzz more positive, but uneven p orbitals, which aren't counted, often outweigh it.", "The gradient at Pd and Pt is what is left of large parts that cancel. In our repeats of gradients over 0.3 × 10²¹ V/m² that passed our other checks, our DFT code's and VASP's sizes differed by over a quarter at 3 of 36 sites of Pd.", "The gradient at Ni1 and Ni2 is less sure than the known error says. In our repeats of gradients over 0.3 × 10²¹ V/m² that passed our other checks, our DFT code's and VASP's sizes differed by over a quarter at 17 of 48 sites of Ni, against 4% of the sites of most other elements.", "At Ni1, Ni2 and Pd, a coarser mesh of k-points may change the gradient by up to a quarter, or by 0.04 × 10²¹ V/m² where it is small."]}, "run_times": {"this_property": ["Our DFT code, r²SCAN single point with electric field gradients (18 atoms, 882 k-points, spin-polarised): 2.7 min on 16 vCPUs (Intel Xeon).", "Our DFT code, r²SCAN single point with electric field gradients on a coarser k-mesh as a check (18 atoms, 400 k-points, spin-polarised): 3.7 min on 4 vCPUs (Intel Xeon).", "Our DFT code, r²SCAN single point (18 atoms, 400 k-points, spin-polarised): 7.0 min on 32 vCPUs (Intel Xeon).", "Together these used 4.7 vCPU-hours."]}}